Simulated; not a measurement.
{"formula": "In8As7P", "space_group": "F-43m", "property": "effective masses", "method": {"name": "r²SCAN+rVV10 without spin–orbit coupling or phonons, as the bare bands' conductivity masses, averaged over each edge's carriers at 300 K", "program": "The DFT code and BoltzTraP2 26.3.1"}, "notes": ["The distance to the next band is the least at one k-point, among the states within 0.1 eV of the edge.", "A density-of-states mass gives the effective density of states at 300 K, and can lie under the conductivity mass where a band isn't parabolic.", "Spin–orbit coupling on its heavy atoms can change the masses markedly.", "Spin–orbit coupling splits a degenerate valence top, and in our tests on nine cubic crystals made the holes' density-of-states mass 1.8 times lighter.", "The calculated cell is nearly 8 copies of a smaller one. That folds the bands, so the next band can be the same one, brought from another wavevector."], "caution": "Some of these results are doubtful; see the notes after them.", "structure": {"cell": {"a": 12.114}, "sites": [["In", "16e", 0.1251, 0.1251, 0.1251], ["In", "16e", 0.6228, 0.6228, 0.6228], ["As", "4a", 0, 0, 0], ["As", "24g", 0.5004, 0.25, 0.25], ["P", "4b", 0.5, 0.5, 0.5]], "relaxed_in": "r²SCAN+rVV10", "starting_structure": "an ordered model of a disordered alloy, made by putting other elements into a structure from the Materials Project or the Crystallography Open Database and relaxing it with the learned potential PET-OMat"}, "values": {"electron_mass_mₑ": 0.025, "electron_density_of_states_mass_mₑ": 0.021, "effective_density_of_conduction_states_at_300_K_per_cm3": 7.4e+16, "distance_to_the_next_conduction_band_eV": 0.97, "hole_mass_mₑ": 0.43, "hole_density_of_states_mass_mₑ": 1.3, "effective_density_of_valence_states_at_300_K_per_cm3": 3.9e+19, "distance_to_the_next_valence_band_eV": 0.0}, "ground_state": {"method": "r²SCAN+rVV10", "program": "dft", "energy_above_hull_meV_per_atom": 2, "magnetic_order": "none"}, "notes_on_the_results": {"notes": ["Three bands meet at the valence top.", "The gap of these bands, 0.23 eV, is well under HSE06's with spin–orbit coupling, 0.42, so a light band's mass is probably too light.", "The remaining notes are on the crystal's structure and ground state.", "In r²SCAN+rVV10, a gap as narrow as this crystal's is often half the real one, or less."], "on_the_method": {"known_error": "These bands' gap is far from HSE06's, which our tests don't cover, and a light band's mass can then be off by a factor of two or more."}}, "run_times": {"this_property": ["r²SCAN+rVV10 single point with band energies (16 atoms, 4×4×4 k-mesh, bands at 10 k-points): 22 s on 4 vCPUs (AMD EPYC).", "r²SCAN+rVV10 single point with band energies, 5 runs (16 atoms, 4×4×4 k-mesh): from 22 s (bands at 53 k-points) to 65 s (bands at 320 k-points) on 16 vCPUs (AMD EPYC), summing to 3.4 min.", "BoltzTraP2, band interpolation and Boltzmann transport (16 atoms, 4 bands, 348 irreducible k-points): 4 s on 4 vCPUs (Intel Xeon).", "Together these used 56 vCPU-minutes."]}}